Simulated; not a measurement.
{"formula": "U2Ru2Sn", "space_group": "P4/mbm", "property": "orbital make-up of the electronic states", "method": {"name": "r²SCAN, with Löwdin's projections of the states", "program": "our DFT code", "known_error": "In our tests on 61 crystals, our DFT code and VASP agreed within 0.05 eV on a centre and 1 point on a share nine times in ten, but another choice of orbitals often changes a share by 10 to 60% of itself, and typically moves a centre by 0.1 eV, or by 0.3 for an early metal's d and 0.7 for a metal's p."}, "notes": ["Our DFT code projects the states on free atoms' orbitals, made orthogonal by Löwdin's method, and our own script averages over energy, so counts and shares are approximate.", "A shell's centre is the mean energy of the middle 80% of its filled states, over all its element's atoms, and its marks are the means around their 10% and 90% points. Its count includes its share of the bonds, so a formally empty shell has one too.", "Energies are from the Fermi level, and states are counted down to −12 eV, or −17 for U 6d, Sn 5s and Sn 5p. A shell may have gaps between its marks, so its centre is a mean and needn't be a level. Weight in a distant band can pull a mark far out, and the centre too.", "In reality the 5f states of U are much changed by spin–orbit coupling and by correlation, which are left out, so their figures are only a rough guide.", "Densities of states are of both spins, and are converged to about 5%, except beside narrow peaks and in dips. Those at the Fermi level are averaged over about 0.1 eV, so beside a steep edge they take in its tail.", "The rest of the states lies in shells that aren't named, such as most elements' outer s, or in no orbital, as between the atoms. Most metals' empty p shells aren't projected on, so their neighbours' counts and shares take in part of that weight.", "The d shell of U is wide enough to take in part of the neighbours' states, so its weight in the filled states and at the Fermi level can be too high.", "These states are calculated without spin–orbit coupling, which would split Sn 5p.", "The remaining notes are on the crystal's structure and ground state.", "A partly filled 5f shell has several states in r²SCAN, and a calculation can end in one that is up to 0.1 eV per atom above the lowest, with another gap and another ranking of the magnetic orders. In our tests, r²SCAN's volumes for metals with moments on uranium ran from 4% too small to 7% too large.", "DFT can miss strong correlation in the 5f bands of uranium, so the real states at the Fermi level may be quite different.", "r²SCAN can give a metal moments that are too large, or that the real one lacks, and can choose the wrong order."], "caution": "The crystal's structure or ground state is in some doubt; see the notes after the results.", "structure": {"cell": {"a": 7.533, "c": 3.559}, "sites": [["U", "4g", 0.1644, 0.6644, 0], ["Ru", "4h", 0.3573, 0.8573, 0.5], ["Sn", "2b", 0, 0, 0.5]], "relaxed_in": "r²SCAN", "starting_structure": "a calculated one from the Materials Project"}, "values": {"filled_shells": {"U 6d": {"electrons_per_atom": 2.8, "centre_eV": -2.84, "lower_mark_eV": -5.5, "upper_mark_eV": -0.7}, "U 5f": {"electrons_per_atom": 2.9, "centre_eV": -0.96, "lower_mark_eV": -2.8, "upper_mark_eV": -0.2}, "Ru 4d": {"electrons_per_atom": 7.2, "centre_eV": -2.52, "lower_mark_eV": -4.0, "upper_mark_eV": -1.0}, "Sn 5s": {"electrons_per_atom": 1.2, "centre_eV": -7.75, "lower_mark_eV": -8.8, "upper_mark_eV": -2.9}, "Sn 5p": {"electrons_per_atom": 2.4, "centre_eV": -2.98, "lower_mark_eV": -4.6, "upper_mark_eV": -0.7}}, "states_at_the_fermi_level_per_eV_per_atom": 0.97, "mean_states_per_eV_per_atom_in_ranges_from_the_fermi_level": {"−1.5 to 0 eV": 1.25, "−0.3 to 0 eV": 1.27, "0 to 0.3 eV": 1.01, "0 to 1.5 eV": 1.71}, "shares_at_the_fermi_level_percent": {"U 5f": 67, "U 6d": 12, "Ru 4d": 12, "Sn 5p": 4, "Sn 5s": 1, "the rest": 5}, "states_at_the_fermi_level_per_eV_per_atom_of_its_element": {"U 6d": 0.29, "U 5f": 1.62, "Ru 4d": 0.28, "Sn 5s": 0.033, "Sn 5p": 0.19}}, "ground_state": {"method": "r²SCAN", "program": "our DFT code", "energy_above_hull_meV_per_atom": 14, "magnetic_order": "ferromagnetic"}, "notes_on_the_results": {"notes": ["Within 1.5 eV of the Fermi level the density of states, per eV and atom and averaged over about 0.1 eV, is highest (3.48) at the upper end of that range. Within 1.5 eV of the Fermi level it is lowest (0.92) at +0.05 eV.", "The remaining notes are on the crystal's structure and ground state.", "The ground state's moments on uranium are the spins alone, without the orbital moments that spin–orbit coupling brings. The real moments on uranium, and their order, may be quite different, and in many such metals they vanish.", "Spin–orbit coupling takes the ground state's density of states at the Fermi level from 0.97 to 1.20 per eV per atom. So large a change may come from a sharp peak, and is then unreliable."]}, "run_times": {"this_property": ["Our DFT code, r²SCAN single point with density of states (10 atoms, 250 k-points, 1,458-point k-mesh for the density of states, spin-polarised): 60 s on 16 vCPUs (AMD EPYC)."]}}